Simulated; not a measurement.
{"formula": "La2CoFeO6", "space_group": "Fm-3m", "property": "electric field gradients and quadrupole couplings", "method": {"name": "r²SCAN+U (U = 2.3 eV on Co and 2.5 eV on Fe)", "program": "dft", "known_error": "In our tests on 74 crystals, none a known magnet or with a U, 83 quadrupole couplings lay typically 10% from the measured ones, but small ones can be far off, and in four salts with nearly degenerate d orbitals Fe's Mössbauer splittings were mostly 1.6 to 3 times too large."}, "notes": ["The gradients are for atoms at rest. Vzz is the tensor's principal value of largest size. A coupling is the size of eQVzz/h, for the isotope's tabulated quadrupole moment Q (Stone, IAEA, INDC(NDS)-0833, 2021).", "The gradients are those of the magnetic state, whose order, uneven filling of the orbitals or slight distortion can give a site a gradient or an asymmetry that the structure's symmetry forbids. Where it makes a site's atoms differ, the largest is given. An NQR line leaves out the hyperfine field of that order, which would split it.", "The remaining notes are on the crystal's structure and ground state.", "In our tests on oxides, the gap in r²SCAN with a U missed measured ones by 0.5 eV on average, and was about as often too wide as too narrow.", "r²SCAN+U can choose the wrong magnetic order, or give one to a crystal that really has none."], "caution": "The crystal's structure or ground state is in some doubt; see the notes after the results.", "structure": {"cell": {"a": 7.695}, "sites": [["La", "8c", 0.25, 0.25, 0.25], ["Co", "4a", 0, 0, 0], ["Fe", "4b", 0.5, 0.5, 0.5], ["O", "24e", 0.2455, 0, 0]], "relaxed_in": "r²SCAN+U (U = 2.3 eV on Co and 2.5 eV on Fe)", "starting_structure": "a calculated one from the Open Quantum Materials Database"}, "values": {"sites": {"La": {"Vzz_1e21_V_per_m2": 0.007, "asymmetry": 0.0, "isotope": "139La", "quadrupole_coupling_size_MHz": 0.035, "highest_NQR_line_MHz": 0.008}, "Co": {"Vzz_1e21_V_per_m2": -0.072, "asymmetry": 0.0, "isotope": "59Co", "quadrupole_coupling_size_MHz": 0.727, "highest_NQR_line_MHz": 0.156}, "Fe": {"Vzz_1e21_V_per_m2": 0.006, "asymmetry": 0.0}, "O": {"Vzz_1e21_V_per_m2": 6.1, "asymmetry": 0.0, "Vzz_axis": "along ⟨100⟩ (along its bonds to Co and Fe)", "isotope": "17O", "quadrupole_coupling_size_MHz": 3.78, "highest_NQR_line_MHz": 1.13}}}, "ground_state": {"method": "r²SCAN+U", "program": "dft", "energy_above_hull_meV_per_atom": 31, "magnetic_order": "antiferromagnetic"}, "notes_on_the_results": {"notes": ["Among the atoms of O, Vzz lies along 3 different directions.", "By Löwdin's projections, O's p orbital along the axis of Vzz holds 1.60 electrons, and the two across it 1.72 each on average. These counts move charge from anions to cations, so they compare only between sites with like neighbours, and to about 0.03 electron. In our tests an imbalance of under 0.2 electron followed the gradient poorly.", "The remaining notes are on the crystal's structure and ground state.", "The crystal lies 31 meV per atom above another structure of this formula, one from the Materials Project in space group P2_1/c."]}, "run_times": {"this_property": ["r²SCAN+U single point with electric field gradients (20 atoms, 256 k-points, spin-polarised): 13 s on 16 vCPUs (AMD EPYC).", "r²SCAN+U single point (20 atoms, 256 k-points, spin-polarised): 19 s on 16 vCPUs (AMD EPYC).", "Together these used 8.5 vCPU-minutes."]}}